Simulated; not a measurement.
{"what": "the O 1s and Ta 4f XPS lines at a defect", "defect": "O in place of N", "place": "in the electrode's outer plane at interface 1", "stack": "monoclinic HfO₂(001) between TaN(001) electrodes", "model": "The clean cell has 310 atoms and an area of 132 Å², with sides of 11.5 and 11.6 Å. It repeats the electrode and the oxide with no vacuum, so it's a shorted capacitor with two interfaces, whose outer planes of metal are 19.0 Å apart. The electrode is 5 atomic planes of stoichiometric rock-salt TaN(001). It's strained by +3.4% and +2.0% in the plane, to fit the oxide, which has r²SCAN's lattice. The oxide has its exact formula, with no further oxygen for the electrode. From interface 1 to 2, its planes of 10 cations have 12, 18, 20, 20, 20, 19 and 11 O atoms before, between and after them. The electrode has drawn O outwards, so that the oxide's outer layers are rebuilt and have O vacancies of their own. The learned potential PET-MAD annealed its faces from 2200 K, with springs that kept the electrode whole and the layers from mixing. r²SCAN took the lowest of 2 such stacks, tried 28 local disturbances on it (none of the last round lowered it by over 0.06 eV), and relaxed its atoms and period. It is one model, and a real interface has many structures. ", "method": "XPS binding energies by ΔSCF in VASP 6.6.1, with plane waves to 420 eV and PAW potentials, in the meta-GGA r²SCAN, the meta-GGA LAK and the GGA PBEsol, each self-consistent. A binding energy is the total energy with one core electron taken from one atom, less the ground state's, with the atoms held. The valence electrons relax about the hole. The hole is spherical and has no spin, and the other core electrons are frozen, so there are no multiplets, spin–orbit splittings, satellites or widths. The structures were relaxed beforehand in our DFT code's r²SCAN. The runs have the one k-point (¼, ¼, 0), 0.2 eV of Gaussian smearing and no spin. The electron goes to the Fermi level, so the cell stays neutral. The hole's periodic images are removed by this study's own model of a Gaussian charge between grounded plates, with the oxide's calculated optical permittivity. The metal's electrons screen the hole, partly on its own atom, whose gain is counted in the bands within about 1 eV of the Fermi level. Holes are made only in the metal and within about 5.5 Å of it, since in so small a cell a further one and its images can pull the oxide's conduction band down to the Fermi level. The defect has the lowest form that a search found near its site, from starts that were built by rule or proposed by learned potentials. It's named as it was built, and its bonds show what it became. Only a few of the added and near atoms have a hole. Most near ones were picked for a bond to an added atom or for the largest change of their potential in our DFT code, so they aren't typical. The Fermi level sets its charge. Its own images are removed by that model too, with the static permittivity and a charge that is fitted to the far atoms' levels. The PAW files are Hf_sv_GW, N, O and Ta_sv_GW. Where mixing didn't settle, a run went on by direct minimisation, and any error from FEXCP is that first try's.", "known_errors": "Against measurements, this study's HSE06 values (r²SCAN's at metals) were off on average by 0.32 eV (28.4%) in 55 shifts of atoms at interfaces or defects (with the right sign in 50 of the 51 of 0.3 eV or more), 0.33 eV (12.1%) in 16 shifts between layers (with the right sign in 16 of the 16 of 0.3 eV or more) and 0.42 eV (42% of a typical shift of 1 eV) in 38 lines counted from another element's or from a metal's Fermi level. Our marks are 25% with nine right signs in ten for each of the first two groups, and 0.5 eV for the third. By those, the first misses. Without GeO₂'s values, whose miss led us to change Ge's PAW file, the first group was 0.29 eV (26.6%) off, and the first misses. 49 more measured values have no calculated one. A measured peak's assignment to a bonding is itself often inferred, and some were measured on another shell, as Ga's and Ge's 3d. Of the shifts in the first two groups, O's 12 were 0.50 eV (32.1%) off. As a test of the frozen core, HSE06's shifts between gas molecules were set against all-electron ΔSCF in PySCF: O 1s was, on average over 15 shifts, 0.02 eV (1%) off; Ta 4f was, in one shift, 0.02 eV (1%) too small. The oxide's binding energies include this model's interface dipole, and are probably too high: against 18 measurements, such stacks' barriers for electrons in our DFT code's HSE06 were 0.8 eV off on average (25%) with oxidised interfaces and 1.3 eV (42%) with stoichiometric ones, mostly too low. In r²SCAN, in two stacks on Ru, a 4 × 4 mesh of k-points lowered the metal's line by 0.12 to 0.13 eV, which can be most of a metal atom's shift, and six of the oxide's by up to 0.06 eV (6% of a shift of 1 eV). In four stacks, twice the area moved eight of the oxide's lines by −0.07 to +0.12 eV. It raised most those whose hole draws part of an electron into the oxide, as happens where the barrier is low. ", "notes": ["The electrode has drawn O outwards, so that the oxide's outer layers are rebuilt and have O vacancies of their own. "], "conventions": "A shift is positive where the binding energy is higher, and counts from a layer's mean line in the clean stack: O 1s from that of the monoclinic HfO₂(001) and Ta 4f from that of the electrode. A mean line is that of the layer's regular inner atoms, with their mean initial state and the mean screening of up to three of them. In the oxide they are those 3 to 5.5 Å from the metal, which screens them more than it would a thick film, and so unevenly that this zero is uncertain by a few tenths of an eV. A shift's initial-state part is that of the core's Kohn–Sham level in the ground state, and its final-state part is the rest, which comes from how the hole is screened. Each binding energy is calculated as a difference from the same line in a gas, and put on an absolute scale by the measured O 1s at 539.9 eV in H₂O (as given in Huang, J. Chem. Theory Comput., 20, 7990, 2024). A shift uses no measured value. Bader charges are our DFT code's, in r²SCAN, without the hole. Atoms keep their numbers in the clean stack. A depth counts from the plane that divides two layers, which an interface's own atoms can lie on either side of. Added atoms follow the last. A change is an atom's binding energy with the defect, less its own in the clean stack. Places in Å count from the defect's centre, with z across the layers.", "mean_lines_of_the_clean_stack": [{"line": "Ta 4f", "layer": "electrode", "inner_atoms": 15, "of_which_a_hole_counts_in_the_mean": 1, "shift_eV": "the zero", "Ta 4f binding energy from the Fermi level, less that of gaseous TaF₅ from the vacuum, eV": {"r²SCAN": -11.95, "LAK": -11.87, "PBEsol": -11.5}, "standard_deviation_of_their_initial_state_shifts_in_PBEsol_eV": 0.22}, {"line": "O 1s", "layer": "monoclinic HfO₂(001)", "inner_atoms": 36, "of_which_a_hole_counts_in_the_mean": 3, "shift_eV": "the zero", "O 1s binding energy from the Fermi level, eV": {"r²SCAN": 531.67, "LAK": 531.7, "PBEsol": 531.68}, "standard_deviation_of_their_initial_state_shifts_in_PBEsol_eV": 0.31, "part of the line that is screening by the other layers, in the continuum model, eV": -0.33}], "the_same_atoms_in_the_clean_stack": [{"atom": "Ta118", "place": "in the electrode's outer plane at interface 1", "bonds_angstrom": {"N107": 2.032, "O131": 2.066, "N108": 2.122, "N84": 2.123, "N113": 2.165, "N114": 2.806}, "bader_charge": 2.19, "Ta 4f shift, eV": {"r²SCAN": 0.5, "LAK": 0.54, "PBEsol": 0.4}, "parts_of_PBEsol's_shift_eV": {"initial_state": 0.31, "final_state": 0.09}, "Ta 4f binding energy from the Fermi level, less that of gaseous TaF₅ from the vacuum, eV": {"r²SCAN": -11.44, "LAK": -11.33, "PBEsol": -11.1}}, {"atom": "O139", "place": "2.0 Å into the monoclinic HfO₂(001) from the electrode's outer plane at interface 1", "bonds_angstrom": {"Hf145": 1.967, "Ta109": 2.118, "Hf149": 2.178}, "bond_angles_degrees": [116, 116, 125], "bader_charge": -1.33, "O 1s shift, eV": {"r²SCAN": -0.35, "LAK": -0.34, "PBEsol": -0.3}, "parts_of_PBEsol's_shift_eV": {"initial_state": -0.2, "final_state": -0.1}, "O 1s binding energy from the Fermi level, eV": {"r²SCAN": 531.32, "LAK": 531.36, "PBEsol": 531.37}, "its_gain_of_electrons_with_the_hole_in_r²SCAN": 0.0}], "with_the_defect": [{"place": "in the electrode's outer plane at interface 1", "new_bonds_angstrom": {"Ta87–O311": 2.21, "Ta109–O311": 2.54, "Ta110–O311": 2.38, "Ta117–O311": 2.31, "Ta118–O311": 2.11}, "atoms_with_a_hole": [{"atom": "O311", "which": "added", "place": "in the electrode's outer plane at interface 1", "bonds_angstrom": {"Ta118": 2.112, "Ta87": 2.209, "Ta117": 2.307, "Ta110": 2.378, "Ta109": 2.538}, "bader_charge": -1.37, "O 1s shift, eV": {"r²SCAN": 0.02, "LAK": -0.03, "PBEsol": 0.15}, "parts_of_PBEsol's_shift_eV": {"initial_state": 0.84, "final_state": -0.69}, "O 1s binding energy from the Fermi level, eV": {"r²SCAN": 531.69, "LAK": 531.67, "PBEsol": 531.82}}, {"atom": "Ta118", "which": "bonded to the added O", "place": "in the electrode's outer plane at interface 1", "bonds_angstrom": {"O131": 2.07, "O311": 2.112, "N84": 2.117, "N108": 2.155, "N113": 2.159, "N114": 2.522, "Ta95": 2.779}, "bader_charge": 2.17, "Ta 4f shift, eV": {"r²SCAN": 0.62, "LAK": 0.63, "PBEsol": 0.54}, "parts_of_PBEsol's_shift_eV": {"initial_state": 0.6, "final_state": -0.06}, "Ta 4f binding energy from the Fermi level, less that of gaseous TaF₅ from the vacuum, eV": {"r²SCAN": -11.33, "LAK": -11.24, "PBEsol": -10.96}, "change_eV": {"r²SCAN": 0.11, "LAK": 0.09, "PBEsol": 0.14}, "parts_of_PBEsol's_change_eV": {"initial_state": 0.29, "final_state": -0.15}}, {"atom": "O139", "which": "3.0 Å from the defect's centre", "place": "2.0 Å into the monoclinic HfO₂(001) from the electrode's outer plane at interface 1", "bonds_angstrom": {"Hf145": 1.975, "Ta109": 2.087, "Hf149": 2.187}, "bond_angles_degrees": [116, 118, 125], "bader_charge": -1.33, "O 1s shift, eV": {"r²SCAN": -0.23, "LAK": -0.22, "PBEsol": -0.18}, "parts_of_PBEsol's_shift_eV": {"initial_state": -0.1, "final_state": -0.08}, "O 1s binding energy from the Fermi level, eV": {"r²SCAN": 531.44, "LAK": 531.48, "PBEsol": 531.5}, "its_gain_of_electrons_with_the_hole_in_r²SCAN": 0.0, "change_eV": {"r²SCAN": 0.12, "LAK": 0.12, "PBEsol": 0.12}, "parts_of_PBEsol's_change_eV": {"initial_state": 0.1, "final_state": 0.02}}], "near_atoms_angstrom": {"O311": [0.0, 0.0, 0.0], "Ta118": [-2.04, -0.56, -0.01], "Ta87": [-0.07, -0.06, -2.21], "Ta117": [0.37, -2.28, 0.09], "Ta110": [-0.45, 2.33, 0.11], "Ta109": [2.45, 0.65, 0.09], "O135": [-0.43, 1.78, 2.08], "N80": [-0.26, 2.15, -1.97], "N79": [2.17, 0.45, -1.97], "N108": [-2.58, 1.52, 0.03], "O139": [2.18, 0.07, 2.07], "O131": [-2.19, -0.63, 2.05], "N106": [2.58, -1.67, 0.11], "N83": [0.69, -2.17, -2.1], "O155": [0.36, -2.15, 2.27], "N84": [-2.33, -0.37, -2.1], "N105": [1.77, 2.6, 0.42]}, "PBEsol's initial-state changes of the near atoms' lines, with no hole, eV": {"Ta118 4f": 0.29, "Ta87 4f": 0.08, "Ta117 4f": 0.13, "Ta110 4f": 0.03, "Ta109 4f": -0.06, "O135 1s": 0.07, "N80 1s": -0.05, "N79 1s": 0.05, "N108 1s": 0.01, "O139 1s": 0.1, "O131 1s": 0.05, "N106 1s": 0.07, "N83 1s": 0.01, "O155 1s": 0.03, "N84 1s": 0.06, "N105 1s": 0.01}}], "agreement_of_the_functionals_on_the_changes": {"margin": 0.1, "all methods": {"on_each_atom's_sign": {"agree": 1, "disagree": 0, "too_close_to_tell": 1}, "on_each_pair's_order": {"agree": 0, "disagree": 0, "too_close_to_tell": 1}}, "LAK against r²SCAN": {"on_each_atom's_sign": {"agree": 1, "disagree": 0, "too_close_to_tell": 1}, "on_each_pair's_order": {"agree": 0, "disagree": 0, "too_close_to_tell": 1}, "mean_difference": -0.01, "mean_absolute_difference_as_percent_of_the_mean_size": 8.7, "mean_absolute_difference_in_changes_between_atoms_as_percent_of_their_mean_size": null}, "PBEsol against r²SCAN": {"on_each_atom's_sign": {"agree": 2, "disagree": 0}, "on_each_pair's_order": {"agree": 0, "disagree": 0, "too_close_to_tell": 1}, "mean_difference": 0.015, "mean_absolute_difference_as_percent_of_the_mean_size": 13.0, "mean_absolute_difference_in_changes_between_atoms_as_percent_of_their_mean_size": null}}, "median minutes for one hole on 32 CPUs, with each functional starting from the last one's orbitals": {"PBEsol": 15.1, "r²SCAN": 9.1, "LAK": 11.6}, "run_times": ["single points of the ground state in VASP, in PBEsol, then r²SCAN, then LAK, 2 runs (310 atoms): 1,639 to 2,151 s each on 32 vCPUs (AMD EPYC).", "single points with a core hole in VASP, in PBEsol, then r²SCAN, then LAK, 9 runs (310 atoms): 1,454 to 3,740 s each on 32 vCPUs (AMD EPYC, Intel Xeon)."]}